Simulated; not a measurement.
{"formula": "KTlAsSe3", "space_group": "Pmmn", "property": "relaxed structure and formation energy", "method": {"name": "r²SCAN+rVV10", "program": "our DFT code"}, "notes": ["A learned potential took the relaxation's first steps, and DFT finished it. No distortion of lower symmetry was looked for, except any that an order of spins or orbitals brings, so the crystal may be unstable against one.", "The values with spin–orbit coupling rest on a further run, with no atom moved. All the others leave it out. In our tests on six compounds, our DFT code and VASP differed by 0.01 eV per atom on average in the coupling's effect on the formation energy.", "The hull is built from a list of measured and predicted phases of these elements, in the same method. Most of those were relaxed by a learned potential and then loosely by DFT, which in a few left the potential's cell as it was.", "Without spin–orbit coupling, which lowers free atoms of Tl, Pb, Bi and Po, the cohesive energy is too high.", "The states at the Fermi level are averaged over about 0.1 eV.", "A label such as Se1 counts that element's sites, in the structure's order.", "The formation energy is relative to bcc K, hcp Tl, grey As and trigonal Se.", "Our list of phases has no other structure of this formula, so none was compared."], "values": {"formation_energy_eV_per_atom": -0.565, "energy_above_hull_meV_per_atom": 38, "cohesive_energy_eV_per_atom": 2.97, "band_gap_eV": 0.0, "states_at_fermi_level_per_eV_per_atom": 0.08, "unenhanced_sommerfeld_coefficient_mJ_per_K2_per_mol_of_atoms": 0.18, "density_g_per_cm3": 5.03, "volume_Å3_per_atom": 30.54, "magnetic_order": "none", "formation_energy_with_spin_orbit_eV_per_atom": -0.542, "band_gap_with_spin_orbit_eV": 0.0, "states_at_fermi_level_with_spin_orbit_per_eV_per_atom": 0.08, "dimensions_of_bonding": 3, "is_polar": false, "nearest_neighbours_Å": {"As–Se": 2.34, "Tl–Se": 3.27, "K–Se": 3.35}, "neighbours": {"K": "8 Se (4 at 3.35, 2 at 3.47 and 2 at 3.78 Å) and 1 As at 3.81 Å [4 more As at 4.31 Å]", "Tl": "6 Se at 3.27 Å [distorted TlSe₆ trigonal prism]", "As": "4 Se (2 at 2.34 and 2 at 2.51 Å) and 1 K at 3.81 Å", "Se1": "2 As at 2.51 Å (125° apart) and 4 K (2 at 3.47 and 2 at 3.78 Å)", "Se2": "1 As at 2.34 Å, 3 Tl at 3.27 Å and 2 K at 3.35 Å"}, "lowest_mixture_of_other_formulas": [{"formula": "KAsSe2", "space_group": "Cc", "share_of_atoms": 0.5, "formation_energy_eV_per_atom": -0.713, "structure_is_from": "the Materials Project"}, {"formula": "Tl3AsSe4", "space_group": "Pnma", "share_of_atoms": 0.333, "formation_energy_eV_per_atom": -0.334, "structure_is_from": "the Materials Project"}, {"formula": "KTlSe2", "space_group": "I4/mcm", "share_of_atoms": 0.167, "formation_energy_eV_per_atom": -0.808, "structure_is_from": "the Materials Project"}], "energy_above_that_mixture_meV_per_atom": 38}, "structure": {"origin_choice": 2, "cell": {"a": 4.455, "b": 7.365, "c": 11.168}, "sites": [["K", "2a", 0.25, 0.25, 0.1574], ["Tl", "2b", 0.25, 0.75, 0.4464], ["As", "2a", 0.25, 0.25, 0.816], ["Se", "2b", 0.25, 0.75, 0.0805], ["Se", "4e", 0.25, 0.5027, 0.6894]], "relaxed_in": "r²SCAN+rVV10", "before_relaxation": {"source": "a calculated one from the Alexandria database", "space_group": "P2_1/m", "cell": {"a": 7.516, "b": 4.492, "c": 11.623, "beta": 90.47}, "sites": [["K", "2e", 0.2456, 0.25, 0.1607], ["Tl", "2e", 0.7501, 0.25, 0.4459], ["As", "2e", 0.2549, 0.25, 0.8105], ["Se", "2e", 0.0014, 0.25, 0.6877], ["Se", "2e", 0.5039, 0.25, 0.6865], ["Se", "2e", 0.743, 0.25, 0.086]]}}, "notes_on_the_results": {"notes": ["The crystal's relaxation began in space group P2_1/m with 12 atoms in the primitive cell, and ended within 0.03 Å of the higher symmetry of space group Pmmn.", "Through its 6 Se, Tl shares edges with 6 Tl and 2 As, and corners with 2 As. Through its 4 Se, As shares edges with 2 Tl, and corners with 2 Tl and 2 As (As–Se–As 125°). That count leaves out K.", "No moments survive from a start with parallel spins."], "on_the_method": {"known_error": "On compounds with a large volume per atom in our tests, it missed measured formation enthalpies by 0.06 eV per atom and volumes by 1.7% on average. Its competing phases and elements may have used any of our builds. Put on one zero, their energies agreed within 0.13 meV per atom in nine of ten, but about one magnetic run in fifty ended in another state."}}, "run_times": {"relaxation_and_ground_state": ["The learned potential PET-MAD, first guess at the structure, which DFT may not use (12 atoms): 24 s on 4 vCPUs (AMD EPYC).", "Our DFT code, r²SCAN+rVV10 single point (12 atoms, 24 k-points, spin-polarised): 27 s on 4 vCPUs (Intel Xeon).", "Our DFT code, r²SCAN+rVV10 single point, 2 runs (12 atoms, 96 k-points, light settings): 14 s and 17 s (spin-polarised) on 16 vCPUs (Intel Xeon).", "Our DFT code, r²SCAN+rVV10 relaxation, 2 runs (12 atoms): 44 s (240 k-points, 5 steps) and 48 s (96 k-points, 11 steps) on 16 vCPUs (Intel Xeon).", "Our DFT code, r²SCAN+rVV10 single point with band energies (12 atoms, 126 k-points, bands at 189 k-points): 29 s on 16 vCPUs (Intel Xeon).", "Our DFT code, r²SCAN+rVV10 single point with density of states (12 atoms, 72 k-points, 576-point k-mesh for the density of states): 15 s on 16 vCPUs (Intel Xeon).", "Our DFT code, r²SCAN+rVV10+SOC single point with density of states (12 atoms, 72 k-points, 576-point k-mesh for the density of states): 68 s on 16 vCPUs (Intel Xeon).", "Together these used 66 vCPU-minutes."]}}